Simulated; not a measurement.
{"material": "P6₃/mmc Zn(0001) on R-3m As(0001)", "family": "joints between two conductors", "design": {"substrate": "As", "film": "Zn", "fit": 1}, "method": "One abrupt interface between two stoichiometric slabs in vacuum, at 0 K, with the film strained to the substrate. Indices are on the axes of each space group's standard setting. Each crystal was relaxed beforehand in r²SCAN+rVV10 in VASP. The learned potential PET-MAD ranked its faces and endings, and with D3 chose the arrangement, and but for magnetic metals and some other magnets set the film's thinning and inner displacements and each slab's far face, which DFT holds as they are. r²SCAN+rVV10 in our DFT code (PAW, 480 eV, dipole correction) relaxed up to 6 Å on each side of the interface, and the same atoms of each slab alone, for up to three pairs of endings. The values are those of the pair with the highest work of separation less the cost of its two cuts, which is the potential's less what the bare slabs gain in DFT.", "check_against_measurements": {"summary": "The works were compared with published values for 30 pairs. The 6 pairs of solid elements, whose values rest on estimated surface energies, were 0.27 J/m² off (root mean square), but the 24 of a metal on a carbide, nitride or boride, mostly measured as liquid drops and then raised by 28% (the median by which the solid metals' calculated surface energies exceed their liquids' measured surface tensions), were 1.3 J/m² too high on average, and their differences hardly beat predicting none (1.15 against 1.26 J/m²). The work functions of 41 faces, nearly all of elements, were 0.31 eV off, and 0.11 eV too low on average. Works between other compounds, and the distance, are unchecked. About a fifth of the library was added after this comparison: most of its magnets, ordered alloys and semimetals, every crystal of over 24 atoms, and those with Pr, Nd or a noble gas.", "properties": {"work of separation": {"bar": "missed, with an error in a change of 1.18 J/m², against a bar of 0.45 and 1.44 for predicting no change", "least_change_taken_as_resolved": "1.45 J/m²"}, "contact potential": {"bar": "missed, with an error in a change of 0.41 eV, against a bar of 0.30 and 0.82 for predicting no change", "least_change_taken_as_resolved": "0.45 eV"}}}, "warnings": ["Nothing tests how far the two crystals would react in time, or whether this interface could be grown. Other faces, endings or oxygen contents can give very different values."], "caution": "Some of these results are doubtful; see the notes after them.", "substrate": {"formula": "As", "space_group": "R-3m", "lattice_lengths_A": [3.765, 3.765, 10.711], "face": "(0001)", "cells_in_the_ending": 1, "outer_planes_before_relaxing": "As, As at 1.3 Å", "bare_work_function_eV": 4.42}, "film": {"formula": "Zn", "space_group": "P6_3/mmc", "lattice_lengths_A": [2.628, 2.628, 4.727], "face": "(0001)", "cells_in_the_ending": 1, "outer_planes_before_relaxing": "Zn, Zn at 2.4 Å", "note": "The lattice lengths are the unstrained crystal's, and the bare levels the strained film's.", "bare_work_function_eV": 4.14}, "fit": "19 cells of Zn(0001) on 9 of As(0001), with [8-1-70] along [1-210], in 110.5 Å² and 167 atoms; the film is strained by −1.4% and −1.4% in the plane and +3.3% along its normal", "values": {"work_of_separation_J_per_m2": 0.61, "shortest_distance_across_A": 2.59, "contact_potential_eV": -0.28}, "standard_errors": {}, "definitions": {"work_of_separation_J_per_m2": "The energy to part the interface into two relaxed slabs, with the film still strained.", "shortest_distance_across_A": "The shortest distance between an atom of the substrate and one of the film.", "contact_potential_eV": "The film's work function less the substrate's, on the bare faces that join."}, "search": ["the learned potential PET-MAD, with D3's dispersion, relaxed 32 placings, and has a work of separation of 0.74 J/m² for this one", "As ends, before relaxing and in one cell of its face, in As, As at 1.3 Å", "Zn ends, before relaxing and in one cell of its face, in Zn, Zn at 2.4 Å"], "other_endings": [], "bonding": "shortest distance across 2.59 Å (Zn–As, the film's atom first); contacts within 1.17 times their covalent radii and 0.7 Å of both atoms' shortest: Zn–As 6.3 per nm² at 2.59–2.78 Å", "structure": {"cell_A": [[11.296, 0.0, 0.0], [-5.648, 9.783, 0.0], [0.0, 0.0, 38.4]], "symbols": "As As As As As As As As As As As As As As As As As As As As As As As As As As As As As As As As As As As As As As As As As As As As As As As As As As As As As As As As As As As As As As As As As As As As As As As As Zn Zn Zn Zn Zn Zn Zn Zn Zn Zn Zn Zn Zn Zn Zn Zn Zn Zn Zn Zn Zn Zn Zn Zn Zn Zn Zn Zn Zn Zn Zn Zn Zn Zn Zn Zn Zn Zn Zn Zn Zn Zn Zn Zn Zn Zn Zn Zn Zn Zn Zn Zn Zn Zn Zn Zn Zn Zn Zn Zn Zn Zn Zn Zn Zn Zn Zn Zn Zn Zn Zn Zn Zn Zn Zn Zn Zn Zn Zn Zn Zn Zn Zn Zn Zn Zn Zn Zn Zn Zn Zn Zn Zn Zn Zn", "substrate_atoms": 72, "positions_from_the_learned_potential_A": [[3.77, 0.0, 6.94], [1.89, 1.09, 8.23], [0.0, 2.17, 10.53], [3.77, 0.0, 11.81], [1.88, 1.09, 14.1], [-0.01, 2.18, 15.38], [-1.88, 9.77, 17.58], [1.94, 1.13, 18.91], [1.89, 3.26, 6.94], [0.0, 4.35, 8.23], [-1.88, 5.44, 10.53], [1.88, 3.26, 11.81], [-0.0, 4.35, 14.1], [-1.88, 5.43, 15.39], [1.88, 3.29, 17.62], [-0.02, 4.39, 18.92], [0.0, 6.52, 6.94], [-1.88, 7.61, 8.23], [-3.76, 8.7, 10.53], [-0.0, 6.52, 11.81], [-1.88, 7.61, 14.1], [-3.77, 8.69, 15.39], [-0.01, 6.52, 17.58], [-1.88, 7.61, 18.9], [7.54, 0.0, 6.94], [5.65, 1.09, 8.23], [3.77, 2.17, 10.53], [7.53, 0.0, 11.81], [5.65, 1.09, 14.1], [3.76, 2.18, 15.39], [1.87, 9.75, 17.67], [5.61, 1.05, 18.93], [5.65, 3.26, 6.94], [3.77, 4.35, 8.23], [1.88, 5.44, 10.53], [5.65, 3.26, 11.81], [3.77, 4.35, 14.1], [1.88, 5.44, 15.39], [5.62, 3.25, 17.62], [3.76, 4.35, 18.94], [3.77, 6.52, 6.94], [1.89, 7.61, 8.23], [0.0, 8.7, 10.53], [3.77, 6.52, 11.81], [1.88, 7.61, 14.1], [-0.0, 8.7, 15.39], [3.78, 6.5, 17.62], [1.88, 7.53, 18.92], [0.0, 0.0, 6.94], [9.42, 1.09, 8.23], [7.53, 2.17, 10.53], [11.3, 0.0, 11.81], [9.41, 1.09, 14.1], [7.53, 2.16, 15.39], [0.02, 0.01, 17.68], [9.4, 1.08, 18.93], [-1.88, 3.26, 6.94], [7.53, 4.35, 8.23], [5.65, 5.44, 10.53], [9.41, 3.26, 11.81], [7.53, 4.35, 14.1], [5.65, 5.42, 15.39], [9.38, 3.27, 17.67], [7.46, 4.38, 18.92], [-3.76, 6.52, 6.94], [5.65, 7.61, 8.23], [3.77, 8.7, 10.53], [7.53, 6.52, 11.81], [5.65, 7.61, 14.1], [3.77, 8.7, 15.38], [-3.77, 6.53, 17.58], [5.68, 7.58, 18.93], [0.15, 2.57, 31.46], [-1.33, 2.39, 29.03], [0.15, 2.56, 26.67], [-1.33, 2.38, 24.32], [0.16, 2.55, 21.92], [4.61, 3.08, 31.46], [3.13, 2.91, 29.03], [4.61, 3.08, 26.67], [3.13, 2.9, 24.31], [4.61, 3.07, 21.88], [2.23, 4.11, 31.46], [0.75, 3.94, 29.03], [2.23, 4.11, 26.67], [0.74, 3.96, 24.24], [2.22, 4.12, 21.89], [-0.15, 5.14, 31.46], [-1.63, 4.97, 29.03], [-0.14, 5.14, 26.67], [-1.62, 4.98, 24.35], [-0.15, 5.14, 21.52], [9.07, 3.6, 31.46], [7.59, 3.42, 29.03], [9.07, 3.59, 26.67], [7.58, 3.44, 24.28], [9.09, 3.6, 21.96], [6.69, 4.63, 31.46], [5.21, 4.45, 29.03], [6.69, 4.62, 26.67], [5.21, 4.46, 24.29], [6.69, 4.63, 21.55], [4.31, 5.66, 31.46], [2.83, 5.48, 29.03], [4.31, 5.65, 26.67], [2.83, 5.49, 24.32], [4.32, 5.67, 21.84], [1.93, 6.69, 31.46], [0.45, 6.51, 29.03], [1.94, 6.68, 26.67], [0.45, 6.51, 24.28], [1.94, 6.7, 21.54], [-0.45, 7.72, 31.46], [-1.93, 7.54, 29.03], [-0.44, 7.71, 26.67], [-1.92, 7.54, 24.16], [-0.43, 7.73, 21.82], [-2.82, 8.75, 31.46], [-4.3, 8.57, 29.03], [-2.82, 8.74, 26.67], [-4.3, 8.56, 24.34], [-2.83, 8.76, 21.83], [-2.53, 6.17, 31.46], [7.29, 6.0, 29.03], [-2.52, 6.17, 26.67], [7.28, 6.0, 24.27], [-2.52, 6.16, 21.85], [6.39, 7.2, 31.46], [4.91, 7.03, 29.03], [6.4, 7.2, 26.67], [4.93, 7.03, 24.23], [6.39, 7.22, 21.53], [4.01, 8.23, 31.46], [2.53, 8.06, 29.03], [4.02, 8.23, 26.67], [2.52, 8.04, 24.24], [4.0, 8.25, 21.91], [1.64, 9.26, 31.46], [0.15, 9.09, 29.03], [1.64, 9.26, 26.67], [0.15, 9.08, 24.35], [1.63, 9.29, 21.95], [4.9, 0.51, 31.46], [3.42, 0.33, 29.03], [4.91, 0.5, 26.67], [3.43, 0.34, 24.28], [4.92, 0.51, 21.55], [2.53, 1.54, 31.46], [1.05, 1.36, 29.03], [2.53, 1.53, 26.67], [1.07, 1.37, 24.29], [2.52, 1.55, 21.51], [-5.2, 9.78, 31.46], [4.61, 9.6, 29.03], [-5.2, 9.77, 26.67], [4.61, 9.6, 24.33], [-5.21, 9.77, 21.96], [9.36, 1.02, 31.46], [7.88, 0.85, 29.03], [9.37, 1.02, 26.67], [7.89, 0.85, 24.33], [9.37, 1.03, 21.5], [6.99, 2.05, 31.46], [5.51, 1.88, 29.03], [6.99, 2.05, 26.67], [5.5, 1.86, 24.23], [7.02, 2.07, 21.91]], "relaxed_positions_A": [[3.77, 0.0, 6.94], [1.89, 1.09, 8.23], [0.0, 2.17, 10.53], [3.77, 0.0, 11.81], [1.88, 1.09, 14.1], [-0.01, 2.18, 15.38], [-1.9, 9.78, 17.6], [1.91, 1.14, 18.92], [1.89, 3.26, 6.94], [0.0, 4.35, 8.23], [-1.88, 5.44, 10.53], [1.88, 3.26, 11.81], [0.0, 4.35, 14.1], [-1.89, 5.44, 15.38], [1.87, 3.3, 17.64], [-0.04, 4.41, 18.93], [0.0, 6.52, 6.94], [-1.88, 7.61, 8.23], [-3.76, 8.7, 10.53], [0.0, 6.52, 11.81], [-1.88, 7.61, 14.1], [-3.78, 8.7, 15.37], [-0.02, 6.54, 17.6], [-1.91, 7.63, 18.92], [7.54, 0.0, 6.94], [5.65, 1.09, 8.23], [3.77, 2.17, 10.53], [7.53, 0.0, 11.81], [5.65, 1.09, 14.1], [3.75, 2.18, 15.37], [1.87, 9.76, 17.68], [5.59, 1.06, 18.94], [5.65, 3.26, 6.94], [3.77, 4.35, 8.23], [1.88, 5.44, 10.53], [5.65, 3.26, 11.81], [3.77, 4.35, 14.1], [1.88, 5.44, 15.38], [5.61, 3.25, 17.64], [3.75, 4.35, 18.95], [3.77, 6.52, 6.94], [1.89, 7.61, 8.23], [0.0, 8.7, 10.53], [3.77, 6.52, 11.81], [1.88, 7.61, 14.1], [-0.01, 8.7, 15.37], [3.77, 6.51, 17.64], [1.86, 7.55, 18.93], [0.0, 0.0, 6.94], [9.42, 1.09, 8.23], [7.53, 2.17, 10.53], [11.3, 0.0, 11.81], [9.41, 1.09, 14.1], [7.52, 2.17, 15.38], [0.0, 0.01, 17.69], [9.39, 1.09, 18.95], [-1.88, 3.26, 6.94], [7.53, 4.35, 8.23], [5.65, 5.44, 10.53], [9.41, 3.26, 11.81], [7.53, 4.35, 14.1], [5.64, 5.43, 15.38], [9.38, 3.28, 17.69], [7.45, 4.37, 18.93], [-3.76, 6.52, 6.94], [5.65, 7.61, 8.23], [3.77, 8.7, 10.53], [7.53, 6.52, 11.81], [5.65, 7.61, 14.1], [3.76, 8.7, 15.38], [-3.77, 6.53, 17.61], [5.66, 7.6, 18.94], [0.16, 2.56, 31.48], [-1.32, 2.38, 29.05], [0.16, 2.55, 26.69], [-1.32, 2.39, 24.35], [0.15, 2.57, 21.94], [4.62, 3.07, 31.48], [3.14, 2.9, 29.05], [4.62, 3.07, 26.69], [3.14, 2.9, 24.34], [4.6, 3.09, 21.88], [2.24, 4.1, 31.48], [0.76, 3.93, 29.05], [2.24, 4.1, 26.69], [0.76, 3.95, 24.27], [2.22, 4.13, 21.91], [-0.14, 5.13, 31.48], [-1.62, 4.96, 29.05], [-0.13, 5.13, 26.69], [-1.61, 4.98, 24.33], [-0.15, 5.14, 21.55], [9.08, 3.59, 31.48], [7.6, 3.41, 29.05], [9.08, 3.58, 26.69], [7.59, 3.43, 24.31], [9.08, 3.6, 21.97], [6.7, 4.62, 31.48], [5.22, 4.44, 29.05], [6.7, 4.61, 26.69], [5.23, 4.45, 24.3], [6.7, 4.64, 21.56], [4.32, 5.65, 31.48], [2.84, 5.47, 29.05], [4.33, 5.64, 26.69], [2.84, 5.48, 24.32], [4.32, 5.68, 21.89], [1.94, 6.68, 31.48], [0.46, 6.5, 29.05], [1.95, 6.67, 26.69], [0.46, 6.5, 24.34], [1.94, 6.72, 21.55], [-0.43, 7.7, 31.48], [-1.92, 7.53, 29.05], [-0.43, 7.7, 26.69], [-1.92, 7.54, 24.21], [-0.44, 7.73, 21.84], [-2.81, 8.73, 31.48], [-4.29, 8.56, 29.05], [-2.81, 8.73, 26.69], [-4.29, 8.56, 24.34], [-2.83, 8.77, 21.85], [-2.52, 6.16, 31.48], [7.3, 5.99, 29.05], [-2.51, 6.16, 26.69], [7.3, 5.99, 24.34], [-2.53, 6.18, 21.89], [6.4, 7.19, 31.48], [4.92, 7.01, 29.05], [6.41, 7.19, 26.69], [4.93, 7.02, 24.27], [6.38, 7.23, 21.54], [4.02, 8.22, 31.48], [2.54, 8.04, 29.05], [4.03, 8.22, 26.69], [2.54, 8.04, 24.28], [4.0, 8.26, 21.93], [1.65, 9.25, 31.48], [0.17, 9.07, 29.05], [1.65, 9.25, 26.69], [0.15, 9.08, 24.34], [1.63, 9.29, 21.97], [4.92, 0.5, 31.48], [3.44, 0.32, 29.05], [4.92, 0.49, 26.69], [3.44, 0.33, 24.34], [4.92, 0.53, 21.58], [2.54, 1.53, 31.48], [1.06, 1.35, 29.05], [2.54, 1.52, 26.69], [1.07, 1.36, 24.28], [2.51, 1.55, 21.53], [-5.19, 9.76, 31.48], [4.62, 9.59, 29.05], [-5.19, 9.76, 26.69], [4.62, 9.6, 24.35], [-5.21, 9.78, 21.98], [9.37, 1.01, 31.48], [7.89, 0.84, 29.05], [9.38, 1.01, 26.69], [7.9, 0.85, 24.34], [9.37, 1.04, 21.53], [7.0, 2.04, 31.48], [5.52, 1.87, 29.05], [7.0, 2.04, 26.69], [5.5, 1.86, 24.26], [7.0, 2.08, 21.93]], "largest_force_eV_per_A": 0.032}, "notes_on_the_results": {"warnings": ["As has few states at its Fermi level, which its faces, strain or doping can therefore move, and it's calculated without spin–orbit coupling."]}, "run_times": ["structure search with the learned potential PET-MAD and D3 (167 atoms): 211 s on 16 vCPUs (AMD EPYC).", "r²SCAN+rVV10 relaxation of a slab in our DFT code, 3 runs (72 to 167 atoms): 34 to 412 s each on 16 vCPUs (AMD EPYC).", "r²SCAN+rVV10 single point of a slab in our DFT code (167 atoms): 284 s on 60 vCPUs (Intel Xeon).", "r²SCAN+rVV10 single point of a slab in our DFT code, 2 runs (72 to 95 atoms): 93 to 98 s each on 16 vCPUs (AMD EPYC)."]}